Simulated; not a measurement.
{"formula": "KH2PO4", "space_group": "Cc", "property": "effective masses", "method": {"name": "r²SCAN without spin–orbit coupling or phonons, as the bare bands' conductivity masses, averaged over each edge's carriers at 300 K", "program": "The DFT code and BoltzTraP2 26.3.1", "known_error": "We have no test on bands as narrow as its holes', whose masses depend strongly on the functional, and whose real carriers often hop as small polarons, while in our tests the electrons' masses of 12 semiconductors were 8% off HSE06's."}, "notes": ["A carrier's mass is the harmonic mean over directions.", "The distance to the next band is the least at one k-point, among the states within 0.1 eV of the edge.", "A density-of-states mass gives the effective density of states at 300 K, and can lie under the conductivity mass where a band isn't parabolic.", "Values are capped at 50 mₑ. A heavier mass is only rough, and the interpolation's noise can make it far too light.", "The remaining notes are on the crystal's structure and ground state.", "A real form can lie above another if it is made at high pressure or temperature. DFT can also misrank two forms, as r²SCAN puts rutile above anatase, and hcp Co above bcc.", "The gap in r²SCAN is typically 20 to 30% too narrow, by our tests."], "structure": {"cell": {"a": 12.361, "b": 8.972, "c": 14.081, "beta": 91.83}, "sites": [["K", "4a", 0, 0.1073, 0], ["K", "4a", 0.0032, 0.3934, 0.4785], ["K", "4a", 0.2346, 0.3731, 0.2387], ["K", "4a", 0.2353, 0.1131, 0.7292], ["H", "4a", 0.1099, 0.1159, 0.3555], ["H", "4a", 0.122, 0.3517, 0.8678], ["H", "4a", 0.2407, 0.3862, 0.5598], ["H", "4a", 0.2603, 0.1251, 0.0385], ["H", "4a", 0.3634, 0.1361, 0.3754], ["H", "4a", 0.3728, 0.357, 0.8514], ["H", "4a", 0.4852, 0.3326, 0.18], ["H", "4a", 0.4962, 0.1252, 0.6646], ["P", "4a", 0.2474, 0.3597, 0.9833], ["P", "4a", 0.2477, 0.1625, 0.4916], ["P", "4a", 0.478, 0.0976, 0.2315], ["P", "4a", 0.4879, 0.3871, 0.7376], ["O", "4a", 0.0254, 0.2668, 0.6746], ["O", "4a", 0.0482, 0.2227, 0.1774], ["O", "4a", 0.0619, 0.4573, 0.8041], ["O", "4a", 0.0674, 0.0392, 0.3151], ["O", "4a", 0.1646, 0.2793, 0.9117], ["O", "4a", 0.1721, 0.2264, 0.4152], ["O", "4a", 0.1888, 0.4621, 0.0495], ["O", "4a", 0.2063, 0.0243, 0.5402], ["O", "4a", 0.2732, 0.2824, 0.571], ["O", "4a", 0.3013, 0.2247, 0.0381], ["O", "4a", 0.3341, 0.4399, 0.929], ["O", "4a", 0.3621, 0.1293, 0.4486], ["O", "4a", 0.37, 0.1401, 0.2719], ["O", "4a", 0.4029, 0.2951, 0.795], ["O", "4a", 0.435, 0.4854, 0.1838], ["O", "4a", 0.4576, 0.0256, 0.6534]], "relaxed_in": "r²SCAN", "starting_structure": "a calculated one from the Materials Project"}, "values": {"electron_mass_mₑ": 0.54, "electron_masses_by_direction_mₑ": {"along b": 0.52, "at 2° from [10−1]": 0.54, "at 9° from [101]": 0.55}, "electron_density_of_states_mass_mₑ": 0.53, "effective_density_of_conduction_states_at_300_K_per_cm3": 9.7e+18, "conduction_bottom_at": "Γ", "distance_to_the_next_conduction_band_eV": 0.6, "hole_mass_mₑ": 40, "hole_masses_by_direction_mₑ": {"at 24° from a": 23, "along b": 48, "at 17° from [101]": "over 50"}, "hole_density_of_states_mass_mₑ": 18, "effective_density_of_valence_states_at_300_K_per_cm3": 1.9e+21, "valence_top_at": "Γ", "distance_to_the_next_valence_band_eV": 0.0}, "ground_state": {"method": "r²SCAN", "program": "dft", "energy_above_hull_meV_per_atom": 6, "magnetic_order": "none"}, "notes_on_the_results": {"notes": ["Holes, whose edge lies at Γ: 22.8 mₑ at 24° from a, 47.7 along b and 94 at 17° from [101], with a harmonic mean of 39.8. Their density-of-states mass, with all bands and valleys, is 17.9 mₑ. At the edge's own wavevector, the next band lies 0.01 eV lower. Among the states within 0.1 eV of the edge, that vertical distance falls to zero.", "The remaining notes are on the crystal's structure and ground state.", "The crystal lies 6 meV per atom above another structure of this formula, a measured one (COD 1008175) in space group Fdd2."]}, "run_times": {"this_property": ["r²SCAN single point with band energies, 7 runs (64 atoms, 16 k-points): from 37 s (bands at 1 k-point) to 6.5 min (bands at 320 k-points) on 16 vCPUs, summing to 23 min.", "BoltzTraP2, band interpolation and Boltzmann transport (64 atoms, 16 bands, 362 irreducible k-points): 16 s on 4 vCPUs (Intel Xeon).", "Together these used 6.2 vCPU-hours."]}}